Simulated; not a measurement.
{"formula": "Ti4Ni2O", "space_group": "Fd-3m", "property": "the elastic constants, and the bulk, shear and Young's moduli", "method": {"name": "small strains, starting from the crystal as relaxed in r²SCAN", "program": "VASP 6.6.1", "run_in": "r²SCAN", "as_run": ["VASP strained the relaxed crystal, in r²SCAN."], "in_general": "The cell is strained slightly along each independent direction, its atoms are relaxed, and the elastic constants are read from the stresses, in the ground state's own method and magnetic order. The moduli are Hill's means for a dense polycrystal at 0 K. They say how a perfect crystal gives at first, and nothing of when it yields or breaks. Our DFT code, VASP or ABINIT gives the forces and stresses, and our own scripts fit the constants to them. Outside our DFT code they also relax the atoms, and they correct VASP's stress for its cutoff."}, "notes": ["VASP strained the relaxed crystal, in r²SCAN."], "structure": {"origin_choice": 2, "cell": {"a": 11.283}, "sites": [["Ti", "16c", 0, 0, 0], ["Ti", "48f", 0.4416, 0.125, 0.125], ["Ni", "32e", 0.2069, 0.2069, 0.2069], ["O", "16d", 0.5, 0.5, 0.5]], "relaxed_in": "r²SCAN", "starting_structure": "a measured one from the Crystallography Open Database"}, "values": {"bulk_modulus_in_GPa": null, "shear_modulus_in_GPa": null, "Young's_modulus_in_GPa": null}, "notes_on_the_results": {"notes": ["Stiffness: no result. A strained cell's calculation didn't finish."]}, "run_times": {"this_calculation": ["The learned potential PET-OMat, finite-difference Hessian to precondition DFT's relaxation (28 atoms): 10 s on 4 vCPUs (AMD EPYC).", "VASP, r²SCAN relaxation in a fixed cell for the elastic constants, unfinished (28 atoms, 8×8×8 k-mesh, spin-polarised): 5.0 h on 32 vCPUs (AMD EPYC).", "Together these used 160 vCPU-hours."]}}